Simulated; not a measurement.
{"formula": "InAl2N3", "space_group": "Cc", "property": "Bader charges", "method": {"name": "r²SCAN, with Bader's analysis of the density", "program": "our DFT code", "known_error": "In our tests on over 100 crystals, our DFT code's and VASP's mean charges of an element differed by 0.01 e in the median, and by about 0.3 e at most, in perchlorates, where our DFT code's match a calculation with all the electrons."}, "notes": ["Sites are numbered by element in the order of the structure's list, and are given only where an element's atoms differ by 0.05 e or more.", "A Bader charge is not an oxidation state: in a salt it's usually smaller, and in an alloy it also counts how the atoms share the space.", "Our own script averages the atoms' charges, and gives any maximum of the density on a bond between two like atoms of a non-metal or metalloid to those atoms.", "The remaining notes are on the crystal's structure and ground state.", "The gap in r²SCAN is typically 20 to 30% too narrow, by our tests."], "structure": {"cell": {"a": 5.59, "b": 9.73, "c": 5.554, "beta": 108.9}, "sites": [["In", "4a", 0, 0.0875, 0], ["Al", "4a", 0.0003, 0.4175, 0.9971], ["Al", "4a", 0.4979, 0.2444, 0.9965], ["N", "4a", 0.3524, 0.3987, 0.0962], ["N", "4a", 0.3589, 0.2309, 0.6312], ["N", "4a", 0.407, 0.0811, 0.1343]], "relaxed_in": "r²SCAN", "starting_structure": "a calculated one from the Alexandria database"}, "values": {"mean_charges_e": {"In": 1.51, "Al": 2.48, "N": -2.15}, "charges_of_unlike_sites_e": {"N1": -2.01, "N2": -2.23, "N3": -2.23}, "mean_basin_volumes_Å3": {"In": 14.3, "Al": 3.9, "N": 16.4}}, "ground_state": {"method": "r²SCAN", "program": "our DFT code", "energy_above_hull_meV_per_atom": 50, "magnetic_order": "none"}, "notes_on_the_results": {"notes": ["The remaining notes are on the crystal's structure and ground state.", "Another structure of this formula, one from the Materials Project in space group Cmc2_1, lies 42 meV per atom below the crystal."]}, "run_times": {"this_property": ["Our DFT code, r²SCAN single point with Bader charges (12 atoms, 288 k-points): 29 s on 4 vCPUs (AMD EPYC)."]}}